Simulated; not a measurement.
{"formula": "Sc4Mg3Bi", "space_group": "C2/m", "property": "plasma frequency and Fermi velocity", "method": {"name": "r²SCAN", "program": "The DFT code and BoltzTraP2 26.3.1", "known_error": "In our tests on 28 metals, its plasma frequencies missed the measured ones by 13% in the median and were mostly too high, most of all in the magnets Fe and FeSn, at 1.7 and 2.6 times the measured."}, "notes": ["BoltzTraP2 interpolated the bands from 1152 irreducible k-points. The sums over the Fermi surface are at 300 K, without spin–orbit coupling. The plasma frequency is Drude's, unscreened. All electrons are taken to have one mean free path λ, which isn't calculated. Correlations that make electrons heavier are left out.", "These are the figures of the magnetic order that is given, and can change much with that order."], "caution": "The crystal's structure or ground state is in some doubt; see the notes after the results.", "structure": {"cell": {"a": 10.067, "b": 4.541, "c": 9.256, "beta": 117.59}, "sites": [["Sc", "4i", 0.2484, 0, 0.3787], ["Sc", "4i", 0.2498, 0, 0.8703], ["Mg", "2a", 0, 0, 0], ["Mg", "4i", 0.4974, 0, 0.237], ["Bi", "2c", 0, 0, 0.5]], "relaxed_in": "r²SCAN", "starting_structure": "a calculated one from the Alexandria database"}, "values": {"plasma_frequency_eV": 2.69, "rms_fermi_velocity_1e5_m_per_s": 2.86, "resistivity_times_mean_free_path_1e-16_ohm_m2": 21.7, "lowest_plasma_frequency_eV": 2.09, "highest_plasma_frequency_eV": 3.37, "resistivity_times_mean_free_path_along_best_axis_1e-16_ohm_m2": 14.7, "resistivity_times_mean_free_path_along_worst_axis_1e-16_ohm_m2": 29.6}, "ground_state": {"method": "r²SCAN", "program": "dft", "energy_above_hull_meV_per_atom": 69, "magnetic_order": "antiferromagnetic"}, "notes_on_the_results": {"notes": ["The plasma frequency is 3.37 eV along b, 2.44 at 8° from c and 2.09 at 8° from the normal to the bc plane, with a root mean square of 2.69. On their own k-mesh, these sums have 0.79 states per eV and atom at the Fermi level.", "The resistivity times λ is 14.7 × 10⁻¹⁶ Ω m² along b, 27.4 at 10° from c and 29.6 at 10° from the normal to the bc plane, with a harmonic mean of 21.7.", "The remaining notes are on the crystal's structure and ground state.", "The crystal's relaxation began in space group R-3m with 8 atoms in the primitive cell, and didn't keep that symmetry.", "Only some starts reach its moments, and DFT often gives such a metal moments that the real one lacks, so this one's may not be real.", "Against the structure on which the magnetic orders were first compared, the lowest one's relaxation strains the crystal by up to 21.6% and shifts atoms by up to 0.07 Å."]}, "run_times": {"this_property": ["r²SCAN single point with band energies, 8 runs (16 atoms, 250 k-points, spin-polarised): from 46 s (bands at 63 k-points) to 82 s (bands at 576 k-points) on 16 vCPUs (AMD EPYC), summing to 9.2 min.", "BoltzTraP2, band interpolation and Boltzmann transport, 4 runs (16 atoms, 22 bands): from 4 s (63 irreducible k-points) to 10 s (1,152 irreducible k-points) on 4 vCPUs (Intel Xeon), summing to 23 s.", "Together these used 2.5 vCPU-hours."]}}